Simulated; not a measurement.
{"formula": "C17H15BrN2O2", "space_group": "P-1", "property": "refractive index and optical absorption", "method": {"name": "r²SCAN+rVV10 by independent particles, moved to HSE06's gap, without excitons, local fields, phonons or spin–orbit coupling", "program": "dft", "known_error": "In our tests on three crystals of molecules or rare-gas atoms the refractive index was 6 to 9% too high, partly because their relaxed cells are denser than the measured ones."}, "notes": ["Local fields, which are strong in a molecule or a molecular ion, would lower the index most along its bonds, and can halve the birefringence, though they hardly changed a carbonate's.", "The onsets rest on HSE06's gap, which is too narrow in such crystals, and leave out excitons, which lower a real edge and so take back much of that error, or reverse it. In our two tests, that gap lay 0.3 and 0.4 eV above the measured edge of absorption.", "The remaining notes are on the crystal's structure and ground state.", "In a crystal of molecules, the gap in r²SCAN+rVV10 was typically 35 to 45% narrower than by G₀W₀ in our tests."], "caution": "Some of these results are doubtful; see the notes after them.", "values": {"refractive_index_at_long_wavelengths": 1.78, "electronic_permittivity": 3.16, "refractive_index_at_589_nm": 1.83, "refractive_index_at_589_nm_by_polarisation": {"at 49° from b": 1.7, "at 34° from a": 1.86, "at 14° from c": 1.92}, "birefringence_at_long_wavelengths": 0.195, "birefringence_at_589_nm": 0.221, "abbe_number": 20, "onset_of_direct_absorption_at_1_per_μm_eV": 3.76, "onset_above_band_gap_eV": 0.0, "onset_of_direct_absorption_at_10_per_μm_eV": 3.89, "direct_absorption_at_589_nm_per_μm": 0, "efficiency_of_an_ideal_solar_cell_0.5_μm_thick_by_direct_absorption_percent": 0.4}, "structure": {"cell": {"a": 5.641, "b": 10.525, "c": 13.668, "alpha": 69.24, "beta": 78.22, "gamma": 87.04}, "sites": [["C", "2i", -0.0182, 0.1311, 0.1043], ["C", "2i", 0.0362, 0.9478, 0.7076], ["C", "2i", 0.1435, 0.8803, 0.7941], ["C", "2i", 0.1494, 0.5179, 0.2607], ["C", "2i", 0.1728, 0.42, 0.213], ["C", "2i", 0.1898, 0.9935, 0.278], ["C", "2i", 0.2087, 0.0753, 0.088], ["C", "2i", 0.2544, 0.3172, 0.5532], ["C", "2i", 0.2999, 0.937, 0.3739], ["C", "2i", 0.3111, 0.0048, 0.1755], ["C", "2i", 0.346, 0.603, 0.2458], ["C", "2i", 0.3902, 0.4074, 0.1479], ["C", "2i", 0.388, 0.7057, 0.585], ["C", "2i", 0.4146, 0.5065, 0.8686], ["C", "2i", 0.4504, 0.7195, 0.3476], ["C", "2i", 0.4359, 0.2222, 0.5184], ["C", "2i", 0.4352, 0.4099, 0.8197], ["H", "2i", -0.0221, 0.5313, 0.3082], ["H", "2i", 0.0186, 0.3548, 0.2255], ["H", "2i", 0.1255, 0.9545, 0.6277], ["H", "2i", 0.0869, 0.2662, 0.605], ["H", "2i", 0.2159, 0.4044, 0.4864], ["H", "2i", 0.2363, 0.7704, 0.5968], ["H", "2i", 0.3188, 0.8344, 0.7831], ["H", "2i", 0.2451, 0.514, 0.9204], ["H", "2i", 0.3047, 0.0877, 0.0079], ["H", "2i", 0.3194, 0.6113, 0.5838], ["H", "2i", 0.2826, 0.3433, 0.8329], ["H", "2i", 0.3505, 0.1348, 0.5139], ["H", "2i", 0.4062, 0.3332, 0.1086], ["H", "2i", 0.4883, 0.9614, 0.1634], ["H", "2i", 0.4802, 0.6801, 0.6521], ["O", "2i", 0.2734, 0.9946, 0.4389], ["O", "2i", 0.3779, 0.3684, 0.6157], ["N", "2i", 0.3102, 0.7052, 0.2905], ["N", "2i", 0.441, 0.8229, 0.3898], ["Br", "2i", 0.1575, 0.7719, 0.0154]], "relaxed_in": "r²SCAN+rVV10", "starting_structure": "a measured one from the Crystallography Open Database"}, "ground_state": {"method": "r²SCAN+rVV10", "program": "dft", "energy_above_hull_meV_per_atom": 244, "magnetic_order": "none"}, "notes_on_the_results": {"notes": ["Every transition is moved up by 0.78 eV, which makes the least direct gap 3.76 eV, as in HSE06. That is also its band gap.", "The transition across r²SCAN+rVV10's least direct gap, at Γ, is weak: its Kane energy 2|p|²/m is 0.23 eV, as a mean over polarisations. The first transition at that point whose mean Kane energy is 1 eV or more lies 0.89 eV higher.", "Some polarisation reaches 1 per μm at 3.76 eV, but from 4.18 to 4.42 eV none does, and only at 4.53 eV do they all. The first polarisation lies at 7° from b and the last at 8° from b, 14° apart. In between, the strongest absorption falls back to 0.00 per μm, at 4.29 eV.", "Up to 11 eV, the mean ε₂, smoothed by 0.1 eV, has 5 peaks, of which the lowest in energy and the most prominent are 0.66 at 3.9 eV, 3.1 at 4.7 eV, 3.8 at 5.2 eV and 2.9 at 6.1 eV.", "A weaker band lies below the main absorption, and the onset at 1 per μm may be either's.", "The remaining notes are on the crystal's structure and ground state.", "Its volume ends 7% smaller than in the measured structure from which it began. The calculation leaves out thermal and zero-point expansion."]}, "run_times": {"this_property": ["HSE06 single point with band energies (74 atoms, 12 k-points, bands at 4 k-points): 50 s on 32 vCPUs (Intel Xeon).", "r²SCAN+rVV10 single point with independent-particle optics (74 atoms, 30 k-points, 291 bands, k·p interpolation between the k-points): 65 s on 16 vCPUs (AMD EPYC).", "r²SCAN+rVV10 single point with independent-particle optics (74 atoms, 30 k-points, 1 k-point for the optics, 104 empty bands): 71 s on 16 vCPUs (Intel Xeon).", "Together these used 63 vCPU-minutes."]}}